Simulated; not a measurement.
{"formula": "AgVWO6", "space_group": "P-31c", "property": "orbital make-up of the electronic states", "method": {"name": "r²SCAN, with Löwdin's projections of the states", "program": "our DFT code", "known_error": "In our tests on 61 crystals, our DFT code and VASP agreed within 0.05 eV on a centre and 1 point on a share nine times in ten, but another choice of orbitals often changes a share by 10 to 60% of itself, and typically moves a centre by 0.1 eV, or by 0.3 for an early metal's d and 0.7 for a metal's p."}, "notes": ["Our DFT code projects the states on free atoms' orbitals, made orthogonal by Löwdin's method, and our own script averages over energy, so counts and shares are approximate.", "A shell's centre is the mean energy of the middle 80% of its filled states, over all its element's atoms, and its marks are the means around their 10% and 90% points. Its count includes its share of the bonds, so a formally empty shell has one too.", "What a shell has below the lowest energy that is counted, as in the 2s bands of N, O and F, is left out, so its count can be short.", "Energies are from the valence-band top, and states are counted down to −12 eV. A shell may have gaps between its marks, so its centre is a mean and needn't be a level. Weight in a distant band can pull a mark far out, and the centre too.", "The shares of the highest filled and the lowest empty state are means over any states that are degenerate with them. Those within 0.3 eV can differ, since a flatter band nearby can outweigh that state.", "The rest of the states lies in shells that aren't named, such as most elements' outer s, or in no orbital, as between the atoms. Most metals' empty p shells aren't projected on, so their neighbours' counts and shares take in part of that weight.", "These states are calculated without spin–orbit coupling, which would split W 5d.", "The remaining notes are on the crystal's structure and ground state.", "r²SCAN puts Cu's and Ag's filled d levels too high, so such a compound's gap is typically 0.8 to 1.5 eV too narrow, and can close."], "values": {"filled_shells": {"Ag 4d": {"electrons_per_atom": 9.7, "centre_eV": -1.76, "lower_mark_eV": -3.8, "upper_mark_eV": -0.6}, "V 3d": {"electrons_per_atom": 2.8, "centre_eV": -4.87, "lower_mark_eV": -6.6, "upper_mark_eV": -1.6}, "W 5d": {"electrons_per_atom": 3.0, "centre_eV": -5.78, "lower_mark_eV": -6.7, "upper_mark_eV": -2.7}, "O 2p": {"electrons_per_atom": 4.8, "centre_eV": -4.03, "lower_mark_eV": -6.4, "upper_mark_eV": -1.9}}, "shares_within_0.3_eV_of_the_valence_band_top_percent": {"Ag 4d": 52, "O 2p": 39, "V 3d": 4, "W 5d": 2, "the rest": 3}, "shares_within_0.3_eV_of_the_conduction_band_bottom_percent": {"V 3d": 74, "O 2p": 12, "W 5d": 11, "Ag 4d": 1, "the rest": 3}, "shares_of_the_highest_filled_state_percent": {"Ag 4d": 49, "O 2p": 45, "V 3d": 3, "W 5d": 1, "the rest": 2}, "shares_of_the_lowest_empty_state_percent": {"V 3d": 81, "W 5d": 13, "O 2p": 4, "the rest": 2}}, "structure": {"cell": {"a": 5.041, "c": 9.904}, "sites": [["Ag", "2b", 0, 0, 0], ["V", "2c", "1/3", "2/3", 0.25], ["W", "2d", "2/3", "1/3", 0.25], ["O", "12i", 0.0057, 0.3834, 0.1431]], "relaxed_in": "r²SCAN", "starting_structure": "a calculated one from the Alexandria database"}, "ground_state": {"method": "r²SCAN", "program": "our DFT code", "energy_above_hull_meV_per_atom": 94, "magnetic_order": "none"}, "run_times": {"this_property": ["Our DFT code, r²SCAN single point with density of states (18 atoms, 147 k-points, 1,014-point k-mesh for the density of states): 17 s on 16 vCPUs (AMD EPYC)."]}}